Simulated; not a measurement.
{"formula": "ZnAs2", "space_group": "P2_1/c", "property": "the band gap in LAK, TASK, mTASK or HLE17, semilocal stand-ins for a hybrid", "method": {"name": "a meta-GGA made for gaps, starting from the crystal as relaxed in r²SCAN", "program": "VASP 6.6.1", "settings": {"functional": "LAK"}, "run_in": "LAK", "in_general": "Each meta-GGA is self-consistent on the ground state's structure and magnetic order, without spin–orbit coupling. Against measured gaps, our mean signed errors for s–p semiconductors and for insulators over 4.5 eV were: TASK +0.1 and −0.5 eV, mTASK +0.4 and +0.5, LAK −0.2 and −2.4, HLE17 −0.3 and −1.7, and r²SCAN −0.6 and −2.5. All were low for oxides with empty d shells, and TASK averaged −0.7 in oxides and fluorides. VASP gives the levels, and our own scripts find the band edges. Any check in GPAW calls Libxc through a wrapper of our own for LAK and HLE17, and makes some of its PAW files afresh."}, "structure": {"cell": {"a": 9.274, "b": 7.69, "c": 8.015, "beta": 102.48}, "sites": [["Zn", "4e", 0.0817, 0.2493, 0.3946], ["Zn", "4e", 0.3888, 0.6002, 0.2232], ["As", "4e", 0.067, 0.7442, 0.8924], ["As", "4e", 0.2377, 0.5127, 0.4329], ["As", "4e", 0.2434, 0.5082, 0.9364], ["As", "4e", 0.3852, 0.5759, 0.7194]], "relaxed_in": "r²SCAN", "starting_structure": "a measured one from the Crystallography Open Database"}, "values": {"band_gap_in_LAK_in_eV": 0.76, "excess_of_the_least_direct_gap_over_the_band_gap_in_LAK_in_eV": 0}, "notes_on_the_results": {"notes": ["Band gap in LAK, by VASP, on the structure that r²SCAN gave: 0.76 eV, direct, at Γ.", "Band gap in r²SCAN itself, by our DFT code in the ground state: 0.52 eV, direct, at Γ."]}, "run_times": {"this_calculation": ["VASP, LAK ground state and band-edge search (24 atoms, 36 k-points): 24 min on 16 vCPUs (AMD EPYC)."]}}